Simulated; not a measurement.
{"formula": "Sc2Hf2BiSb", "space_group": "I4mm", "property": "optical response and colour of a metal", "method": {"name": "r²SCAN", "program": "dft", "known_error": "In our tests on 21 metals, its reflectance near 633 nm missed the measured one by 4 percentage points in the median, but by 19 to 28 in copper, TiN and AuAl₂, and in an earlier test by 38 in VN."}, "notes": ["The spectrum is that of independent particles, without local fields or spin–orbit coupling. The free electrons' damping isn't calculated, but taken as 0.1 eV. The transitions between bands are smeared by 0.1 eV, and their lifetimes, which would smooth peaks and dips, are left out.", "A reflectance is a flat surface's at normal incidence, and the colour is that of its mirror reflection in daylight. They and ε are means over polarisations. The film is free-standing and has that mean ε, and the sunlight is AM1.5G. The sphere is far smaller than the wavelength, and a value for a range is a mean over photon energy. The dip is the lowest clear local minimum from 390 to 750 nm, and its place is only rough.", "The lowest plasmon is taken as the first energy at which ε₁ rises through zero with an ε₂ under 2, or under 5 if that zero is sharp. The strongest peak of energy loss can lie far higher. Over 8 eV ε₁ often grazes zero, so the plasmon can be many eV wide, and another zero could have counted. Its energy hasn't been tested against measurement."], "structure": {"cell": {"a": 4.183, "c": 15.956}, "sites": [["Sc", "2a", 0, 0, 0], ["Sc", "2a", 0, 0, 0.3446], ["Hf", "4b", 0, 0.5, 0.1672], ["Bi", "2a", 0, 0, 0.8115], ["Sb", "2a", 0, 0, 0.5299]], "relaxed_in": "r²SCAN", "starting_structure": "a calculated one from the Open Quantum Materials Database"}, "values": {"unscreened_plasma_energy_of_free_electrons_eV": 3.41, "least_unscreened_plasma_energy_over_polarisations_eV": 2.73, "polarisation_of_plasmon_and_onset": "across c", "lowest_plasmon_eV": 16.85, "interband_onset_eV": null, "reflectance_percent": {"450 nm": 41, "550 nm": 38, "633 nm": 47, "650 nm": 48}, "permittivity_at_633_nm": {"ε1": 1.3, "ε2": 15}, "dip_in_reflectance": {"wavelength_nm": 510, "reflectance_percent": 35}, "interband_ε2": {"0.5 eV": 62, "0.75 eV": 39, "1 eV": 19, "1.25 eV": 16, "1.5 eV": 15, "2 eV": 14, "3 eV": 15, "5 eV": 12}, "colour_CIELAB": {"L*": 69, "a*": 9, "b*": 1, "C*": 9}, "sunlight_absorbed_by_an_opaque_piece_percent": 49, "daylight_through_a_10_nm_film_percent": 38, "width_of_hyperbolic_range_eV": 0.0, "absorption_of_a_small_sphere_in_water_um2_per_um3": {"400 to 700 nm": 15, "700 to 1350 nm": 7.4}, "mean_interband_ε2_from_800_to_2500_nm": 28}, "ground_state": {"method": "r²SCAN", "program": "dft", "energy_above_hull_meV_per_atom": 84, "magnetic_order": "none"}, "notes_on_the_results": {"notes": ["The free electrons' plasma energy is 3.41 eV (3.7 across c and 2.7 along c). The plasmon is given for light polarised across c, where the crystal conducts best. That polarisation's ε₁ first rises through zero at 1.97 eV, but with an ε₂ of 12 that is too damped to count as a plasmon. The lowest zero that is sharp, or has little loss, is the plasmon at 16.85 eV.", "Up to 8 eV, the mean ε₂ of the transitions between bands has local peaks of 15 at 3.0 eV and 8.9 at 6.8 eV. For light polarised across c, the ε₂ of the transitions between bands is already over 1 at 0.3 eV, the lowest energy that is looked at, so no onset is given. A clear window, in which it stays under 1 just above the plasmon, is looked for only where the plasmon lies under 5 eV.", "At 633 nm, depending on the polarisation, it reflects 45% across c and 52% along c, a contrast of 7 points.", "Between 0.5 and 5 eV, a small sphere of it in water absorbs with its most prominent peak at 2.23 eV, where its cross-section for each volume is 18 μm² per μm³ and ε is 2.2 + 8.7i for the polarisation that absorbs most. By 5 eV that cross-section has risen further, to 42. The sphere's plasmon needs ε₁ near −3.5 and a small ε₂.", "From 0.88 eV to 1.97 eV, ε₁ is negative for one polarisation and positive for another, and that is the widest of several such stretches. But to count as hyperbolic it has to be larger in size than ε₂ in both, and no such range is 0.05 eV wide. Within that stretch it comes nearest at 1.11 eV, where ε is −12 + 20i across c and 7.9 + 13i along c."]}, "run_times": {"this_property": ["r²SCAN single point with independent-particle optics (6 atoms, 512 k-points, 114 bands, k·p interpolation between the k-points): 83 s on 4 vCPUs (AMD EPYC)."]}}